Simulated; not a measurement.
{"material": "anatase TiO₂ with 1 Y for Ti and 1 P for Ti in 8 formula units, in the lowest arrangement found, stress-free", "wanted": "its permittivity, soft modes and gap, as a capacitor's dielectric", "series": ["anatase TiO₂ with 1 M for Ti and 1 P for Ti in 8 formula units, in the lowest arrangement found, stress-free: M changes", "anatase TiO₂ with 1 Y for Ti in 8 formula units, made neutral, in the lowest arrangement found, stress-free: what makes it neutral changes", "anatase TiO₂ with 1 Y for Ti and 1 M for Ti in 8 formula units, in the lowest arrangement found, stress-free: M changes", "anatase TiO₂ with n times 1 Y for Ti and 1 P for Ti, in the lowest arrangement found, stress-free: the share changes"], "method": "Plane-wave PAW DFT in VASP 6.6.1 (a patched build, r10), at 0 K and without spin, in a neutral periodic cell, Ti₆YPO₁₆. It has a cutoff of 600 eV, mostly the GW potentials, a correction for Pulay stress, and 8 k-points, moved a quarter of a step off Γ. The learned potential PET-MAD relaxed all 3 distinct arrangements of the added and missing atoms. It then searched for distortions from 40 shaken starts, and PBEsol relaxed its lowest 3 minima and went on from the lowest. As the cell repeats, its added Y and P atoms form endless sheets of sites under 4 Å apart. Each functional relaxed the atoms and the lattice itself, and went on downhill wherever a vibration at Γ was unstable, alone or with a strain, whose stiffness was taken from the learned potential. So only distortions with this cell's period were tried. Force constants are by central differences: along all 69 directions in PBEsol, and along the soft and polar ones (14 in r²SCAN+rVV10 and 14 in the LDA) in the others, with PBEsol's between the rest. Optical permittivities and Born charges are by perturbation theory, which VASP doesn't have for meta-GGAs. So each permittivity that is labelled r²SCAN+rVV10 has that functional's structure and forces, but PBEsol's optical part and Born charges on that structure. For fields of 1 MV/cm, the atoms are relaxed at fixed strain under the field's forces on their zero-field Born charges, with the symmetry that the field leaves. Gaps are on a finer mesh through Γ. A hybrid's is for the r²SCAN+rVV10 structure, as PBEsol's gap there plus the hybrid's change from it on a coarse mesh. The dielectric-dependent hybrid is PBE0 with its share of exact exchange set to 1 over PBEsol's mean optical permittivity there.", "definitions": "Permittivities are relative and at fixed strain, for one domain with classical ions at 0 K, and have no part from moving walls, hopping defects or carriers. a, b and c are the conventional axes of the ideal anatase structure, as this cell deforms them. Where it shears them, values along a, b and c are along the three perpendicular directions that lie nearest to them. A mean is a third of the trace. A numerical range is for every force constant being 0.1 eV/Å² stiffer or softer, and a permittivity is given as over a value where a direction that carries a dipole is too flat to resolve. The permittivity between two fields is the change in electric displacement over the change in field, each applied to the relaxed cell. An axis's soft mode is the lowest transverse vibration that gives at least a tenth of the ions' permittivity along it, or else the one that gives most. Where several give about a tenth, a slight change in the forces can change which that is. A negative frequency is an imaginary one. A polar distortion is one that allows a polarisation which the ions on their ideal sites wouldn't, and may be only a dopant's off-centring. Shifts are from the nearest ideal sites, less the anions' mean shift. Their polarisation has no part from the electrons, and includes that of the atoms that move around a dopant or vacancy, which isn't ferroelectricity. Space groups hold within 0.012 Å, and coordinations are Hoppe's effective ones. A cell's framework is the bonds of the cations on Ti's sites, up to 1.3 times each one's mean length. The cell counts as its phase while it keeps most of the ideal framework's bonds, gains few others, and keeps roughly its shape, so it may be tilted, distorted, or rebuilt around a dopant.", "known_errors": ["Against measurements, where the first method is judged by marks that were set beforehand. In these checks alone, a cell with any polar distortion counts as having a 1/ε of 0, since none of the measured crystals is ferroelectric.", "1/ε of rutile, anatase, SnO₂ and GeO₂ at room temperature, in r²SCAN+rVV10, PBEsol and the LDA: 7 values are off by a mean 27%, 31% and 21%, or with signs −23%, −31% and −19% (mark 20%). That misses.", "1/ε of rutile, titanates and BaZrO₃ under 50 K, in r²SCAN+rVV10, PBEsol and the LDA: 6 values are off by a mean 32%, 49% and 31%, or with signs −27%, −49% and −2.7% (mark 20%). That misses.", "1/ε between undoped oxides or their axes, in r²SCAN+rVV10, PBEsol and the LDA: 20 changes are off by 23%, 24% and 26% of their mean size (mark 50%); the sign is right in 20, 20 and 20 of 20 (mark 80%). That passes. Scored again afterwards, with each polar cell's own permittivity: 20 changes are off by 24%, 26% and 26% of their mean size; the sign is right in 20, 19 and 20 of 20.", "1/ε with doping or alloying, in rutile, perovskites and MgO, where Al in rutile has only a sign, in r²SCAN+rVV10, PBEsol and the LDA: 7 changes are off by 132%, 122% and 136% of their mean size (mark 50%); the sign is right in 8, 5 and 7 of 10 (mark 80%). That misses. Scored again afterwards, with each polar cell's own permittivity: 7 changes are off by 62%, 72% and 63% of their mean size; the sign is right in 8, 6 and 7 of 10.", "SrTiO₃'s permittivity between ±1 MV/cm at room temperature, from a fit that is probably extrapolated, and which of two directions in rutile a field lowers more, in r²SCAN+rVV10, PBEsol and the LDA: 1 value is off by 39%, 54% and 17%, or with signs 39%, 54% and 17% (mark 30%); the sign is right in 1, 1 and 1 of 1 (mark 100%). That misses.", "Undoped oxides' soft modes at room temperature, in r²SCAN+rVV10, PBEsol and the LDA: 11 values are off by a mean 17%, 27% and 15%, or with signs −14%, −27% and −9% (mark 15%). That misses.", "Undoped oxides' lattice constants at room temperature, in r²SCAN+rVV10, PBEsol and the LDA: 12 values are off by a mean 0.2%, 0.3% and 1.2%, or with signs −0.2%, −0.3% and −1.2% (mark 0.5%). That passes.", "Undoped oxides' optical permittivity, which for the first method is PBEsol's on its structure, in r²SCAN+rVV10, PBEsol and the LDA: 7 values are off by a mean 15%, 16% and 15%, or with signs 15%, 16% and 15% (mark 10%). That misses.", "Undoped oxides' gaps, mostly optical ones, in HSE06, the dielectric-dependent hybrid, r²SCAN+rVV10, PBEsol and the LDA: 18 values are off by a mean 8%, 6%, 29%, 42% and 40%, or with signs −2.6%, 3.0%, −29%, −42% and −40% (mark 10%); 11 changes are off by 38%, 20%, 38%, 48% and 43% of their mean size (mark 50%); the sign is right in 10, 11, 10, 9 and 10 of 11 (mark 80%). That passes.", "A ferroelectric cell's permittivity is that of one frozen domain. So a dopant or strain that makes it more polar can lower it here, and yet raise it at room temperature, by bringing the Curie point nearer. No such permittivity has a check against measurements.", "A finer k-mesh moved a soft mode's force constant by up to 0.1 eV/Å² in rutile, anatase and SrTiO₃, which is about 3% of a permittivity of 100, and 30% of one of 1,000. Equivalent axes can differ by as much. Four cases were repeated whole on finer meshes, which moved their gaps by under 1%.", "In the first 63 repeats in Quantum ESPRESSO, with other potentials, PBEsol's 1/ε differed by a median 3%. Soft crystals differed more: KTaO₃'s permittivity was about 330 here and 2,500 there, and BaO's 109 and 75.", "A doped cell is one arrangement, and not an average over them. So the arrangement, and the cell's shape, can decide the sign of a change, and of a trend with the share.", "The learned potential slightly favours polar forms. Of the first 135 cells that were searched again from another seed, two ended lower, by 1 and 4 meV per formula unit. "], "doubts": ["Some of these results are doubtful; see the notes after them."], "static_permittivity_along_a_b_c": {"r²SCAN+rVV10": [35.4, 25.0, 15.3], "PBEsol": [36.3, 26.5, 15.9], "LDA": [32.5, 24.1, 15.9]}, "mean_static_permittivity": {"r²SCAN+rVV10": 25.2, "PBEsol": 26.3, "LDA": 24.2}, "optical_permittivity_along_a_b_c": {"PBEsol on the r²SCAN+rVV10 structure": [5.87, 5.97, 5.1], "PBEsol": [5.87, 5.96, 5.11], "LDA": [5.96, 5.99, 5.22]}, "along a (the most polarisable axis in PBEsol)": {"static_permittivity's_numerical_range": {"r²SCAN+rVV10": [34.5, 36.6], "PBEsol": [35.3, 37.7], "LDA": [31.4, 34.1]}, "permittivity_between_fields_of_±1_MV_per_cm": {"r²SCAN+rVV10": 35.2, "PBEsol": 36.0, "LDA": 32.2}, "polarisation_gained_in_each_field_uC_per_cm2": {"r²SCAN+rVV10": [3.02, 3.03], "PBEsol": [3.12, 3.09], "LDA": [2.77, 2.75]}, "energy_stored_in_each_field_J_per_cm3": {"r²SCAN+rVV10": [1.5, 1.51], "PBEsol": [1.55, 1.53], "LDA": [1.38, 1.36]}}, "soft_mode_along_a_b_c_per_cm": {"r²SCAN+rVV10": [69, 318, 185], "PBEsol": [65, 63, 178], "LDA": [64, 55, 186]}, "its_share_of_the_ions'_permittivity": {"r²SCAN+rVV10": [0.14, 0.25, 0.23], "PBEsol": [0.14, 0.11, 0.19], "LDA": [0.19, 0.11, 0.23]}, "the_cell's_lowest_and_highest_optical_vibration_per_cm": {"PBEsol": [62, 968]}, "gap_eV": {"r²SCAN+rVV10": 2.61, "PBEsol": 2.22, "LDA": 2.29, "HSE06": 3.79, "dielectric-dependent hybrid": 3.84}, "dielectric-dependent_hybrid's_share_of_exact_exchange": 0.177, "space_group": {"r²SCAN+rVV10": "Cm, with a polar distortion", "PBEsol": "Cm, with a polar distortion", "LDA": "Cm, with a polar distortion"}, "a_b_c_A": {"r²SCAN+rVV10": [3.771, 3.525, 10.377], "PBEsol": [3.766, 3.525, 10.387], "LDA": [3.724, 3.504, 10.253]}, "angles_deg": {"r²SCAN+rVV10": [90.0, 82.5, 90.0], "PBEsol": [90.0, 82.5, 90.0], "LDA": [90.0, 82.7, 90.0]}, "volume_per_formula_unit_A3": {"r²SCAN+rVV10": 34.2, "PBEsol": 34.18, "LDA": 33.17}, "mean_polar_shift_of_Ti_along_a_b_c_A": {"r²SCAN+rVV10": [0.243, 0.0, 0.104], "PBEsol": [0.24, 0.0, 0.103], "LDA": [0.236, 0.0, 0.083]}, "polarisation_of_the_ions'_shifts_by_formal_charges_uC_per_cm2": {"r²SCAN+rVV10": 6.3, "PBEsol": 6.2, "LDA": 4.3}, "what_explains_them_in_r²SCAN+rVV10": {"by_element": {"Ti": {"mean_bond_A": 1.922, "shortest_bond_A": 1.85, "coordination": 5.4, "largest_shift_A": 0.79, "mean_PBEsol_born_charge_along_a_b_c_e": [5.9, 6.23, 4.32]}, "Y": {"mean_bond_A": 2.279, "shortest_bond_A": 2.21, "coordination": 6.7, "largest_shift_A": 0.83, "mean_PBEsol_born_charge_along_a_b_c_e": [3.86, 4.03, 4.63]}, "P": {"mean_bond_A": 1.616, "shortest_bond_A": 1.55, "coordination": 4.6, "largest_shift_A": 0.86, "mean_PBEsol_born_charge_along_a_b_c_e": [5.0, 4.28, 4.42]}, "O": {"largest_shift_A": 1.14, "mean_PBEsol_born_charge_along_a_b_c_e": [-2.77, -2.85, -2.18]}}, "framework's_bonds": {"ideal": 48, "lost": 3, "new": 1}, "valence_edge": {"over_the_mean_potential_at_the_oxygen_cores_eV": 122.5, "elements'_shares": {"O": 0.95}}, "conduction_edge": {"over_the_mean_potential_at_the_oxygen_cores_eV": 125.11, "elements'_shares": {"Ti": 0.97}}}, "changes": {"from": "anatase TiO₂, stress-free", "1000 over the mean static permittivity": {"r²SCAN+rVV10": 18.6, "PBEsol": 18.8, "LDA": 19.0, "methods_agree_on_the_sign": "yes"}, "the permittivity between fields of ±1 MV/cm along the most polarisable axis": {"r²SCAN+rVV10": -22.1, "PBEsol": -26.6, "LDA": -20.9, "methods_agree_on_the_sign": "yes"}, "the gap, in eV": {"r²SCAN+rVV10": 0.06, "PBEsol": 0.08, "LDA": 0.18, "HSE06": 0.1, "dielectric-dependent hybrid": 0.34, "methods_agree_on_the_sign": "yes"}}, "r²SCAN+rVV10_structure": {"cell_A": [[3.763, 3.525, 0.256], [3.763, -3.525, 0.256], [-0.647, 0.0, -10.357]], "fractional_positions": {"Ti": "0.0581 0.5509 0.4993; 0.5509 0.0581 0.4993; 0.1834 0.1834 0.2469; 0.3485 0.8487 0.7331; 0.8487 0.3485 0.7331; 0.7035 0.7035 0.2476", "Y": "0.8925 0.8925 0.9744", "P": "0.4052 0.4052 0.0384", "O": "0.9284 0.4331 0.3102; 0.1244 0.5583 0.6899; 0.0684 0.0684 0.7956; 0.4331 0.9284 0.3102; 0.1810 0.1810 0.0641; 0.3271 0.3271 0.4376; 0.5583 0.1244 0.6899; 0.9321 0.9321 0.2009; 0.3156 0.8195 0.5501; 0.2028 0.5774 0.9595; 0.6525 0.6525 0.7949; 0.8195 0.3156 0.5501; 0.6364 0.6364 0.0636; 0.8207 0.8207 0.4537; 0.5774 0.2028 0.9595; 0.4317 0.4317 0.1980"}}, "notes_on_the_results": {"doubts": ["The anatase cell is partly rebuilt, since its framework has 1 bond that the ideal phase lacks."]}, "run_times": ["a search with the learned potential PET-MAD (24 atoms): 193 s on 16 vCPUs (AMD EPYC).", "PBEsol relaxation in VASP, 4 runs (24 atoms): 96 to 219 s each on 16 vCPUs (AMD EPYC, Intel Xeon).", "PBEsol forces on displaced atoms in VASP, 4 runs (24 atoms): 828 to 924 s each on 16 vCPUs (AMD EPYC, Intel Xeon).", "r²SCAN+rVV10 relaxation in VASP (24 atoms): 1,050 s on 16 vCPUs (AMD EPYC).", "PBEsol permittivity and Born charges by perturbation theory in VASP, 2 runs (24 atoms): 623 to 758 s each on 16 vCPUs (AMD EPYC).", "r²SCAN+rVV10 forces on displaced atoms in VASP, 3 runs (24 atoms): 549 to 1,234 s each on 16 vCPUs (AMD EPYC, Intel Xeon).", "r²SCAN+rVV10 relaxation under constant forces in VASP, 2 runs (24 atoms): 771 to 841 s each on 16 vCPUs (AMD EPYC).", "r²SCAN+rVV10 levels on a fine mesh in VASP (24 atoms): 483 s on 16 vCPUs (AMD EPYC).", "PBEsol relaxation under constant forces in VASP, 2 runs (24 atoms): 160 to 213 s each on 16 vCPUs (AMD EPYC).", "PBEsol levels on a fine mesh in VASP, 2 runs (24 atoms): 250 to 291 s each on 16 vCPUs (AMD EPYC).", "LDA relaxation in VASP (24 atoms): 116 s on 16 vCPUs (Intel Xeon).", "LDA forces on displaced atoms in VASP, 2 runs (24 atoms): 133 to 673 s each on 16 vCPUs (AMD EPYC).", "LDA permittivity and Born charges by perturbation theory in VASP (24 atoms): 475 s on 16 vCPUs (Intel Xeon).", "LDA relaxation under constant forces in VASP, 2 runs (24 atoms): 87 to 124 s each on 16 vCPUs (AMD EPYC).", "LDA levels on a fine mesh in VASP (24 atoms): 255 s on 16 vCPUs (AMD EPYC).", "HSE06 single point in VASP (24 atoms): 730 s on 32 vCPUs (AMD EPYC).", "dielectric-dependent hybrid single point in VASP (24 atoms): 703 s on 32 vCPUs (AMD EPYC)."]}